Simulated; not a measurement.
{"formula": "MgSnVF6", "space_group": "P-31c", "property": "dielectric response", "method": {"name": "r²SCAN+U (U = 1 eV on V) finite displacements for the vibrations and the Born charges, by forces and Berry phases, and HSE06 perturbation theory for the electronic permittivity, at 0 K, in its magnetic order", "program": "dft", "known_error": "In our tests of this method on magnetic insulators in which HSE06 gave a value, most of them with a U, the electronic permittivity was typically 5% from the measured one (12 crystals, whose mean errors reached 10%), and the static one typically 7% (15, many measured at room temperature, whose mean errors reached 21%)."}, "notes": ["Perturbation theory here doesn't take r²SCAN with spin, so the electronic permittivity is HSE06's, on the same structure.", "The indices and the reflectance, at normal incidence, hold well below the gap and above the vibrations, and the polarisability is by Clausius and Mossotti's relation. A single permittivity is a mean over directions, and the single index and the reflectance follow from the mean electronic permittivity. The principal indices are listed lowest first, and the birefringence is their spread.", "Tensors have x along a and y in the plane of a and b, and a Born tensor is that of the atom at its site's listed position, with a row for each direction of the field.", "The listed frequencies are harmonic, at Γ and transverse, with each degenerate set given once. Stability away from Γ wasn't calculated.", "The values leave out spin–orbit coupling.", "The remaining notes are on the crystal's structure and ground state.", "In our tests on five chlorides and bromides, the gap in r²SCAN with a U was up to 1.5 eV too narrow. We have tested no fluoride, whose gap may be several eV too narrow.", "r²SCAN+U can choose the wrong magnetic order, or give one to a crystal that really has none."], "caution": "The crystal's structure or ground state is in some doubt; see the notes after the results.", "structure": {"cell": {"a": 5.38, "c": 10.131}, "sites": [["Mg", "2c", "1/3", "2/3", 0.25], ["Sn", "2b", 0, 0, 0], ["V", "2d", "2/3", "1/3", 0.25], ["F", "12i", 0.0132, 0.3668, 0.1429]], "relaxed_in": "r²SCAN+U (U = 1 eV on V)", "starting_structure": "a calculated one from the Alexandria database"}, "values": {"static_permittivity": 13.3, "electronic_permittivity": 2.56, "ionic_permittivity": 10.7, "refractive_index": 1.6, "principal_refractive_indices": [1.594, 1.594, 1.607], "birefringence": 0.013, "reflectance_below_the_gap": 0.053, "electronic_polarisability_Å3_per_formula_unit": 10.3, "static_permittivity_tensor": [[12.2, 0, 0], [0, 12.2, 0], [0, 0, 15.4]], "electronic_permittivity_tensor": [[2.54, 0, 0], [0, 2.54, 0], [0, 0, 2.58]], "born_charges_e": [{"site": "Mg", "mean": 2.18, "tensor": [[2.24, 0, 0], [0, 2.24, 0], [0, 0, 2.06]]}, {"site": "Sn", "mean": 3.18, "tensor": [[3.05, -0.12, 0], [0.12, 3.05, 0], [0, 0, 3.45]]}, {"site": "V", "mean": 2.1, "tensor": [[2.16, 0, 0], [0, 2.16, 0], [0, 0, 1.98]]}, {"site": "F", "mean": -1.24, "tensor": [[-1.21, 0.3, 0.51], [0.24, -1.28, -0.58], [0.5, -0.58, -1.25]]}], "infrared_active_frequencies_cm-1": [76, 80, 106, 114, 120, 194, 194, 229, 273, 314, 379, 381, 386, 415], "permittivity_that_each_adds": [0.11, 0.06, 4.59, 3.42, 0.01, 0.2, 0.0, 0.74, 0.06, 0.06, 0.04, 0.43, 0.51, 0.52], "other_optical_frequencies_cm-1": [85, 96, 135, 140, 161, 164, 210, 211, 242, 285, 307, 333, 379, 389, 392, 395, 425, 430, 436, 515], "highest_polar_longitudinal_frequency_cm-1": 531}, "ground_state": {"method": "r²SCAN+U", "program": "dft", "energy_above_hull_meV_per_atom": 86, "magnetic_order": "ferromagnetic", "kind_of_order_is_decided_in_this_method": false}, "notes_on_the_results": {"notes": ["Of the 10.7 that the ions add to the mean permittivity, 4.59 comes from the vibration at 106 cm⁻¹ (kinetic energy 59% Sn and 31% F) and 3.42 from that at 114 cm⁻¹ (48% Sn, 35% F and 16% V). The lowest vibration that adds 0.1 or more is at 76 cm⁻¹ (90% F), and adds 0.11. The polar vibrations' mean frequency, weighted by what each adds and taken over inverse squares, is 121 cm⁻¹.", "The lowest optical vibration's kinetic energy is 90% F, and the highest one's 52% F, 31% Mg and 16% V.", "The structure's symmetry forbids piezoelectricity.", "For comparison, the crystal was relaxed again and calculated wholly in PBEsol, with a U of 2.4 eV on V. Its volume there is 0.2% smaller. Its gap on the k-mesh is then 2.06 eV. That gives a mean electronic permittivity of 2.83 and a static one of 11.6, with the lowest vibration at 82 cm⁻¹. That relaxation, and any run in PBEsol with phonons or Berry phases, count in this record's times, but not in its values.", "The remaining notes are on the crystal's structure and ground state.", "The magnetic order is undecided, since the lowest states are too close to rank with confidence.", "The gap depends on the order: in r²SCAN+U and on the same k-points, another state, with opposed spins and no net moment, has a gap that is 0.13 eV wider."]}, "run_times": {"this_property": ["r²SCAN+U finite-difference Γ-point phonons with their ground state (18 atoms, 75 k-points, spin-polarised): 2.2 min on 16 vCPUs (AMD EPYC).", "r²SCAN+U single point with Berry-phase polarisation (18 atoms, 108 k-points, spin-polarised): 25 s on 4 vCPUs (AMD EPYC).", "r²SCAN+U single point with Berry-phase polarisation, 9 runs (18 atoms, 108 k-points, spin-polarised): 23 to 29 s each on 16 vCPUs (AMD EPYC), summing to 3.9 min.", "HSE06 single point (18 atoms, 32 k-points, spin-polarised): 44 s on 16 vCPUs (AMD EPYC).", "HSE06 DFPT permittivity and Born charges with their ground state (18 atoms, 32 k-points, further k-points of its own for the field's response, spin-polarised): 4.3 min on 32 vCPUs (AMD EPYC).", "PBEsol+U single point (18 atoms, 48 k-points, spin-polarised): 11 s on 4 vCPUs (AMD EPYC).", "PBEsol+U relaxation (18 atoms, 48 k-points, spin-polarised, 6 steps): 20 s on 4 vCPUs (AMD EPYC).", "PBEsol+U relaxation (18 atoms, 196 k-points, spin-polarised, 2 steps): 9 s on 16 vCPUs (AMD EPYC).", "PBEsol+U single point with band energies, 3 runs (18 atoms, 196 k-points, spin-polarised): from 9 s to 12 s (both of those: bands at 21 k-points) on 16 vCPUs (AMD EPYC), summing to 31 s.", "PBEsol+U DFPT Γ-point phonons, permittivity and Born charges with their ground state (18 atoms, 75 k-points, further k-points of its own for the field's response, spin-polarised): 76 s on 16 vCPUs (AMD EPYC).", "Together these used 4.7 vCPU-hours."]}}